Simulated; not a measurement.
{"formula": "Rb2FeIF6", "space_group": "I4/mmm", "property": "magnetic ground state among collinear orders", "method": {"name": "r²SCAN+U (U = 2.5 eV on Fe)", "program": "dft", "known_error": "On oxides and halides with a U in our tests, it told rightly whether a magnet has a net moment or is an antiferromagnet in 158 of 184, missed measured ordered moments by 0.3 μB on average, and gave an order to 10 of 11 that really have none. Its competing phases and elements may have used any of our builds. Put on one zero, their energies agreed within 0.13 meV per atom in nine of ten, but about one magnetic run in fifty ended in another state."}, "notes": ["The moments are spins alone, and a site's is that within a sphere whose radius is about 0.4 of its atom's shortest bond.", "A label such as F2 counts that element's sites, in the structure's order.", "The values with spin–orbit coupling rest on a further run, with no atom moved and the spins started along c. All the others leave it out.", "In our tests on five chlorides and bromides, the gap in r²SCAN with a U was up to 1.5 eV too narrow. We have tested no fluoride, whose gap may be several eV too narrow."], "caution": "Some of these results are doubtful; see the notes after them.", "structure": {"cell": {"a": 7.097, "c": 8.258}, "sites": [["Rb", "4d", 0, 0.5, 0.25], ["Fe", "2a", 0, 0, 0], ["I", "2b", 0, 0, 0.5], ["F", "4e", 0, 0, 0.2445], ["F", "8h", 0.1887, 0.1887, 0]], "relaxed_in": "r²SCAN+U (U = 2.5 eV on Fe)", "starting_structure": "a calculated one from the Alexandria database"}, "values": {"magnetic_order": "antiferromagnetic", "kind_of_order_is_decided_in_this_method": true, "net_moment_μB_per_formula_unit": 0.0, "site_moments_μB": {"Fe": [4.01, -4.01], "F2": [0.11, -0.11]}, "with_spin_orbit": {"sizes_of_spin_moments_μB": {"Fe": 4.01}}, "without_it_on_the_same_k_points": {"sizes_of_spin_moments_μB": {"Fe": 4.01}}, "list_of_orders": [{"order": "the ground state's order (spins opposed in half of the Fe–Fe pairs at 6.50 Å and half at 7.10 Å)", "energy_meV_per_magnetic_atom": -8.4}, {"order": "spins opposed in all of the Fe–Fe pairs at 6.50 Å and none at 7.10 Å", "energy_meV_per_magnetic_atom": -0.6}, {"order": "spins opposed in half of the Fe–Fe pairs at 6.50 Å and all at 7.10 Å", "energy_meV_per_magnetic_atom": -0.3}, {"order": "parallel spins", "energy_meV_per_magnetic_atom": 0}]}, "ground_state": {"method": "r²SCAN+U", "program": "dft", "energy_above_hull_meV_per_atom": 173}, "notes_on_the_results": {"notes": ["By their coarse meshes of k-points, the list's energies can be several meV off.", "Spins are opposed in half of the Fe–Fe pairs at 6.50 Å and in half at 7.10 Å. The spins form alternating (101) layers, 5.4 Å apart. With its spins parallel, the net moment is 5.00 μB per formula unit, which counts the spin outside the spheres too.", "This is the lowest state found from five collinear starts. The list's distances and energies, per Fe, are from rougher runs with fewer k-points, on the structure relaxed from parallel spins. With the two compared states relaxed and with the full k-points, this state lies 8.4 meV per Fe below parallel spins. The list leaves out the state without moments, which lies at +3177."]}}